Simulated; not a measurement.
{"molecule": "IrF6", "what": "The cross section and rate for the ionisation of iridium hexafluoride by electrons, with its polarisability, in the gas", "formula": "F6Ir", "about": "Each species is calculated as one molecule in vacuum, in its lowest form found. Molecules are chosen to fill series, and some have never been made.", "series": ["The ions of MF6, in the gas", "The ions of IrFₙ, in the gas"], "method": {"structure": "The lowest form found of the neutral, a quartet, from starts that the learned potential OrbMol-v2 proposed. It was relaxed in ωB97X-D3(BJ), in PySCF.", "cross_section": "The binary-encounter-Bethe (BEB) model of Kim and Rudd (Phys. Rev. A 50, 3954), a formula with no fitted constant, on the binding and kinetic energies of Hartree–Fock orbitals from PySCF 2.15.1. Those are in def2-TZVP. The level with the largest share (96%) of the orbital that ωB97X-D3(BJ)'s ion lacks is moved to ωB97M-V's vertical ionisation energy, as is any that lies above that, and the others keep Hartree–Fock's energies, which are often too deep. The rates depend strongly on those levels, so they're rougher than the peak. It's the total over all the ions that a collision gives, but leaves out excitation followed by autoionisation. Orbitals of like energies are listed together. Atoms beyond Ne have that basis uncontracted, and SBKJC core potentials, after Huo and Kim (Chem. Phys. Lett. 319, 576). Ionisation from those cores is left out.", "on_G₀W₀'s_levels": "The same sum, on ωB97X-D3(BJ)'s orbitals in that basis, with their binding energies from PySCF's G₀W₀ (density-fitted, by analytic continuation), and with no level moved. Each estimates a band of the photoelectron spectrum, without spin–orbit coupling, though beyond about 20 eV a real band often breaks up into satellites. Levels that DFT puts deeper than 40 eV only keep DFT's energies, and are marked so. A level's make-up is Löwdin's, in the free atoms' orbitals. Each spin has levels of its own, which only roughly stand for the ion's multiplets.", "dipole_and_polarisability": "ωB97M-V without its VV10 term, in PySCF, with all electrons in x2c-TZVPPall and diffuse functions. The polarisability is the electronic part alone, from the dipole in small static fields."}, "checks_against_measurements": ["On 1 measured peak cross section of a transition metal's compound, BEB on Hartree–Fock's levels is off by 0.30 Å² (2.0%), but that is too few to judge. BEB on G₀W₀'s levels is off by 9.7%.", "The rates, and the cross sections away from the peak, aren't checked.", "On 23 measured first photoelectron bands of transition metals' compounds (mostly closed shells), G₀W₀ is off by a mean of 0.25 eV (2.6%) and at most 0.7 eV, which passes the limit of 5% that was set beforehand. Their deeper levels aren't checked.", "On 16 measured polarisabilities (of hydrides, halides, three metallocenes and OsO4), ωB97M-V is off by a mean of 0.31 Å³ (3.6%), which passes the limit of 6% that was set beforehand, as do its trends. It had no case like this one, so this counts as unchecked."], "doubts": ["Some of these results are doubtful; see the notes after them."], "vertical_ionisation_energy_eV": {"ωB97M-V": 13.71, "PBE0-D3(BJ)": 13.34, "r²SCAN-D4": 12.59, "B2GP-PLYP-D3(BJ)": 12.78}, "Hartree–Fock_orbitals_[binding_eV,kinetic_eV,electrons]": [[18.1, 91.6, 6, "moved to the ionisation energy"], [18.7, 86.6, 9], [19.4, 92.8, 3], [20.1, 84.5, 6], [20.8, 82.8, 3], [21.8, 69.9, 4], [22.1, 76.9, 1], [23.5, 77.3, 2], [24.2, 75.9, 2], [25.8, 65.4, 3], [44.5, 107.3, 8], [45.4, 102.4, 4], [74.5, 61.7, 3], [80.7, 61.4, 3], [123.5, 47.0, 1], [128.2, 46.3, 1], [717.7, 1013.5, 12]], "BEB_cross_section_Å²": {"15 eV": 0.119, "20 eV": 0.699, "30 eV": 3.3, "50 eV": 6.7, "70 eV": 8.31, "100 eV": 9.24, "200 eV": 8.88, "500 eV": 6.08, "1000 eV": 3.93}, "its_peak": {"eV": 126, "Å²": 9.4}, "BEB_rate_coefficient_for_Maxwellian_electrons_m³_per_s": {"kT = 2 eV": {"value": 1.9e-17, "with_the_methods'_highest_and_lowest_ionisation_energies": [1.9e-17, 3.5e-17]}, "kT = 3 eV": {"value": 3e-16, "with_the_methods'_highest_and_lowest_ionisation_energies": [3e-16, 4.4e-16]}, "kT = 5 eV": {"value": 3.6e-15, "with_the_methods'_highest_and_lowest_ionisation_energies": [3.6e-15, 4.4e-15]}, "kT = 10 eV": {"value": 3.2e-14, "with_the_methods'_highest_and_lowest_ionisation_energies": [3.2e-14, 3.5e-14]}}, "on_G₀W₀'s_levels": {"G₀W₀_levels_[binding_eV,kinetic_eV,electrons,make-up]": [[13.8, 92.5, 3, "62% F 2p, 37% Ir 5d"], [15.0, 93.1, 3, "100% F 2p"], [15.8, 89.9, 9, "100% F 2p"], [16.5, 90.2, 6, "100% F 2p"], [17.1, 83.8, 3, "97% F 2p"], [17.5, 83.0, 3, "98% F 2p"], [18.8, 64.3, 3, "60% F 2p, 40% Ir 5d"], [19.0, 78.5, 2, "86% F 2p"], [20.1, 78.9, 2, "60% F 2p, 30% Ir 5d"], [20.3, 62.9, 3, "61% Ir 5d, 38% F 2p"], [20.6, 78.7, 2, "57% F 2p, 34% Ir 5d"], [37.5, 108.6, 8, "95% F 2s"], [38.3, 102.8, 4, "84% F 2s"], [67.0, 61.3, 3, "98% Ir 5p", "DFT's"], [69.1, 61.3, 3, "98% Ir 5p", "DFT's"], [111.6, 47.2, 2, "98% Ir 5s", "DFT's"], [675.7, 1012.9, 12, "100% F 1s", "DFT's"]], "BEB_cross_section_Å²": {"15 eV": 0.0522, "20 eV": 1.36, "30 eV": 4.91, "50 eV": 8.85, "70 eV": 10.6, "100 eV": 11.5, "200 eV": 10.7, "500 eV": 7.19, "1000 eV": 4.61}, "its_peak": {"eV": 117, "Å²": 11.6}, "BEB_rate_coefficient_for_Maxwellian_electrons_m³_per_s": {"kT = 2 eV": 2.5e-17, "kT = 3 eV": 4.5e-16, "kT = 5 eV": 5.5e-15, "kT = 10 eV": 4.6e-14}, "agreement": "Its first level, at 13.84 eV, is within 1% of ωB97M-V's vertical ionisation energy without its spin–orbit shift. Its peak is 23% above that on Hartree–Fock's levels, and its rate at kT = 3 eV is 52% above theirs."}, "in_ωB97M-V": {"dipole_moment_D": 0.0, "mean_polarisability_Å³": 7.94}, "atoms_in_ωB97X-D3(BJ)_Å": "Ir 0.000 0.000 0.000; F -1.469 0.774 -0.776; F -0.456 -1.612 -0.742; F 0.456 1.612 0.742; F 1.469 -0.774 0.776; F 0.995 0.402 -1.486; F -0.995 -0.402 1.485", "notes_on_the_results": {"doubts": ["ωB97M-V lies 0.38 eV outside the other functionals' range for the vertical ionisation energy, so the main value is unsure. In smaller compounds of transition metals where it did so, CCSD(T) usually lay towards the others."]}, "run_times": ["ωB97X-D3(BJ) relaxations of a neutral species, with its vibrations, and its single points in four functionals and with spin–orbit coupling, and its ions at that structure, its Hartree–Fock orbitals and its dipole in small fields, in PySCF (7 atoms): 1,044 s on 8 vCPUs (AMD EPYC).", "ωB97X-D3(BJ) single points of a neutral and its cation, with the neutral's Hartree–Fock orbitals and G0W0 levels, in PySCF (7 atoms): 104 s on 8 vCPUs (Intel Xeon)."]}